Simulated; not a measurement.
{"material": "amorphous SiO₂ on Si", "family": "amorphous insulators on silicon, germanium and other cubic channels", "design": {"channel": "Si", "host": "Si", "guest": "Si", "share": 0.5, "nitrogen": 0}, "what": "one periodic stack of amorphous SiO₂ and Si(001), with two interfaces", "formula": "O102Si131", "method": "A stack is periodic, with two abrupt interfaces on Si(001), and has no native oxide, interlayer, hydrogen or fixed charge. The insulator has just enough extra anions to take the electrons of the faces' cut bonds. The insulator was melted and quenched between the faces by the learned potential PET-MAD, with every mass set to 25 u, under restraints that keep the channel whole, its back bonds free of anions, the anions apart and the film unpolarised. Then r²SCAN relaxed it for up to about eight steps at one k-point, with the channel's inner planes held, and lined up the two sides by the potentials at their atoms. The insulator's edges are medians over 6 cells of the glass alone, which PET-MAD quenched and r²SCAN relaxed. They are from PBE0 with 1/ε∞ of exact exchange, in one snapshot of PET-MAD's zero-point and 300 K vibrations. The channel's edges are HSE06's at r²SCAN's lattice, with the valence edge raised as spin–orbit coupling raises r²SCAN's. The code is our DFT code, but for the channel's lattice and spin–orbit shift and the glass's ε∞, which are VASP's.", "check_against_measurements": {"summary": "This method failed its check, against internal photoemission from one group on 12 channels and photoemission from seven groups on silicon. Between channels, a change in the insulator's conduction edge over the channel's valence edge was 0.68 eV off (root mean square), where 0.5 was allowed and predicting no change gives 0.70. A change of insulator was 0.69 eV off for electrons, against 0.64, and 0.87 for holes, against 0.92. Without silica, both were about twice as far off as predicting no change. Against internal photoemission, the conduction edges of insulators other than silica lay 0.5 eV too low on silicon, on average, and 0.5 eV too high on germanium. Barriers for holes were 0.7 eV too high on average, and Al₂O₃'s and HfO₂'s on silicon 0.9 to 2.3 eV too high. Nine of the alloy channels weren't compared, SiGe among them. The channel's gap, which the barrier for electrons subtracts, is unchecked, as are the density, the permittivity and the bonds.", "properties": {}}, "caveats": ["The potential feels no long-range field, and it sets where the ions near the interface end up, and so the interface's dipole. Melting eight pairs again in r²SCAN moved their mean barriers by up to 0.7 eV, and the standard errors leave that out.", "A stack has a gap if r²SCAN gives it over 0.3 eV at its one k-point. The others are averaged in, and the mean is unsound if they are the majority.", "By our own rule, a cell is partly crystallised if its cations' strongest Bragg peak is over half a perfect crystal's. Glassy ones have 0.15 to 0.4 of it, and some lie between.", "The hybrid's gaps of these glasses can miss those of real films by about 2 eV either way. Silica's is 9.9 eV against a measured 8.9 (Afanas'ev and Stesmans, 2000)."], "against_photoemission": "In this design's mean, the insulator's conduction edge over the channel's valence edge is within 0.1 eV of the median of 3 series of measurements (whose values span 0.2 eV), and the barrier for holes is 1.02 eV above the median of 5 series of measurements (whose values span 0.5 eV).", "this_stack": {"electron_barrier_ev": 3.332, "hole_barrier_ev": null, "r2scan_gap_at_one_k_point_ev": 0.347}, "mean_of_all_stacks": {"electron_barrier_ev": 3.196, "hole_barrier_ev": null, "percent_with_a_gap": 100.0}, "partly_crystallised": false, "strongest_bragg_peak_of_the_cations": 0.16, "mean_atom_of_the_channel_faces": {"bonds_to_insulator_anions": 2.062, "bonds_to_insulator_cations": 0.062, "bonds_along_the_face": 0.0, "share_with_under_four_bonds": 0.062}, "largest_force_left_ev_angstrom": 0.07, "quench_ps": 13.8, "structure_from_learned_potential": {"lattice_angstrom": [[10.88, 0.0, 0.0], [0.0, 10.88, 0.0], [0.0, 0.0, 32.32]], "sites_fractional": [["Si", 0.0125, 0.9896, 0.41], ["Si", 0.1669, 0.2099, 0.441], ["Si", 0.0174, 0.5222, 0.4249], ["Si", 0.2338, 0.7145, 0.4171], ["Si", 0.4913, 0.0385, 0.4275], ["Si", 0.7524, 0.2509, 0.4068], ["Si", 0.4869, 0.5049, 0.4166], ["Si", 0.7942, 0.8059, 0.4312], ["Si", 0.1256, 0.3634, 0.3856], ["Si", 0.3568, 0.1278, 0.3786], ["Si", 0.137, 0.8619, 0.3739], ["Si", 0.3713, 0.6209, 0.372], ["Si", 0.6203, 0.385, 0.3751], ["Si", 0.8793, 0.1166, 0.3725], ["Si", 0.6291, 0.8953, 0.3885], ["Si", 0.8713, 0.6351, 0.3858], ["Si", 0.0032, 0.256, 0.3367], ["Si", 0.2531, 0.9987, 0.3349], ["Si", 0.996, 0.7443, 0.3369], ["Si", 0.2429, 0.4884, 0.3365], ["Si", 0.4935, 0.2461, 0.3374], ["Si", 0.744, 0.9948, 0.3359], ["Si", 0.5065, 0.7602, 0.3398], ["Si", 0.7562, 0.5088, 0.338], ["Si", 0.125, 0.125, 0.2945], ["Si", 0.375, 0.375, 0.2945], ["Si", 0.125, 0.625, 0.2945], ["Si", 0.375, 0.875, 0.2945], ["Si", 0.625, 0.125, 0.2945], ["Si", 0.875, 0.375, 0.2945], ["Si", 0.625, 0.625, 0.2945], ["Si", 0.875, 0.875, 0.2945], ["Si", 0.0, 0.0, 0.2525], ["Si", 0.25, 0.25, 0.2525], ["Si", 0.0, 0.5, 0.2525], ["Si", 0.25, 0.75, 0.2525], ["Si", 0.5, 0.0, 0.2525], ["Si", 0.75, 0.25, 0.2525], ["Si", 0.5, 0.5, 0.2525], ["Si", 0.75, 0.75, 0.2525], ["Si", 0.125, 0.375, 0.2104], ["Si", 0.375, 0.125, 0.2104], ["Si", 0.125, 0.875, 0.2104], ["Si", 0.375, 0.625, 0.2104], ["Si", 0.625, 0.375, 0.2104], ["Si", 0.875, 0.125, 0.2104], ["Si", 0.625, 0.875, 0.2104], ["Si", 0.875, 0.625, 0.2104], ["Si", 0.0, 0.25, 0.1683], ["Si", 0.25, 0.0, 0.1683], ["Si", 0.0, 0.75, 0.1683], ["Si", 0.25, 0.5, 0.1683], ["Si", 0.5, 0.25, 0.1683], ["Si", 0.75, 0.0, 0.1683], ["Si", 0.5, 0.75, 0.1683], ["Si", 0.75, 0.5, 0.1683], ["Si", 0.125, 0.125, 0.1262], ["Si", 0.375, 0.375, 0.1262], ["Si", 0.125, 0.625, 0.1262], ["Si", 0.375, 0.875, 0.1262], ["Si", 0.625, 0.125, 0.1262], ["Si", 0.875, 0.375, 0.1262], ["Si", 0.625, 0.625, 0.1262], ["Si", 0.875, 0.875, 0.1262], ["Si", 0.0046, 0.9985, 0.0842], ["Si", 0.2589, 0.2428, 0.0853], ["Si", 0.0102, 0.4921, 0.0838], ["Si", 0.2508, 0.7528, 0.0837], ["Si", 0.5029, 0.9969, 0.0823], ["Si", 0.75, 0.2497, 0.0837], ["Si", 0.4893, 0.5075, 0.0837], ["Si", 0.7522, 0.7475, 0.0831], ["Si", 0.1441, 0.3689, 0.0425], ["Si", 0.3695, 0.1143, 0.0409], ["Si", 0.1346, 0.8792, 0.0406], ["Si", 0.3674, 0.6334, 0.0379], ["Si", 0.605, 0.3677, 0.0452], ["Si", 0.8845, 0.1288, 0.0426], ["Si", 0.6322, 0.875, 0.0389], ["Si", 0.8868, 0.6192, 0.0426], ["Si", 0.0335, 0.2306, 0.0017], ["Si", 0.2243, 0.0133, 0.9842], ["Si", 0.9898, 0.7649, 0.0003], ["Si", 0.2467, 0.4994, 0.9935], ["Si", 0.4969, 0.2351, 0.9978], ["Si", 0.7903, 0.9813, 0.0012], ["Si", 0.5139, 0.7415, 0.9962], ["Si", 0.7498, 0.4836, 0.0131], ["O", 0.6776, 0.2027, 0.9025], ["O", 0.3333, 0.3852, 0.5708], ["O", 0.665, 0.1472, 0.7487], ["O", 0.4716, 0.7657, 0.5164], ["O", 0.5788, 0.4955, 0.6363], ["O", 0.0109, 0.9608, 0.6171], ["Si", 0.1523, 0.0796, 0.7103], ["Si", 0.3064, 0.9504, 0.7603], ["Si", 0.8784, 0.1219, 0.8055], ["O", 0.3654, 0.4927, 0.9624], ["O", 0.3141, 0.7066, 0.6776], ["O", 0.3958, 0.3454, 0.6483], ["O", 0.2275, 0.8502, 0.6228], ["Si", 0.7631, 0.0514, 0.7279], ["O", 0.9523, 0.4839, 0.911], ["O", 0.1377, 0.4903, 0.9585], ["O", 0.8274, 0.3167, 0.443], ["Si", 0.4243, 0.4065, 0.9267], ["O", 0.8561, 0.4675, 0.8396], ["Si", 0.9737, 0.0968, 0.6025], ["O", 0.4523, 0.7157, 0.7514], ["O", 0.2824, 0.5682, 0.7743], ["Si", 0.9592, 0.7082, 0.8137], ["O", 0.851, 0.0156, 0.5093], ["O", 0.0227, 0.7296, 0.9521], ["Si", 0.656, 0.1924, 0.8527], ["O", 0.7757, 0.7944, 0.6477], ["O", 0.7488, 0.4694, 0.7679], ["Si", 0.4919, 0.9138, 0.5162], ["O", 0.4511, 0.5354, 0.7008], ["O", 0.831, 0.1107, 0.5843], ["O", 0.5182, 0.1477, 0.8444], ["O", 0.5466, 0.763, 0.6771], ["O", 0.8812, 0.8649, 0.9962], ["O", 0.1962, 0.7498, 0.8939], ["O", 0.6697, 0.324, 0.8296], ["Si", 0.6894, 0.7911, 0.6889], ["O", 0.9059, 0.353, 0.6969], ["Si", 0.5473, 0.5916, 0.5991], ["O", 0.1625, 0.9185, 0.9511], ["O", 0.9665, 0.4774, 0.4713], ["O", 0.8247, 0.1202, 0.6884], ["Si", 0.8715, 0.5578, 0.8785], ["O", 0.3481, 0.5516, 0.5095], ["Si", 0.9987, 0.466, 0.7068], ["O", 0.5355, 0.5114, 0.5571], ["Si", 0.4258, 0.2748, 0.4644], ["O", 0.7076, 0.9208, 0.7132], ["O", 0.3553, 0.7294, 0.8316], ["O", 0.1312, 0.3185, 0.8952], ["Si", 0.545, 0.2163, 0.7303], ["O", 0.4101, 0.9829, 0.5511], ["O", 0.459, 0.9614, 0.4695], ["O", 0.4046, 0.3885, 0.4328], ["O", 0.914, 0.8977, 0.4323], ["O", 0.1774, 0.6249, 0.6101], ["Si", 0.3933, 0.0409, 0.6798], ["O", 0.2674, 0.1221, 0.6818], ["O", 0.0321, 0.1243, 0.5562], ["Si", 0.6626, 0.1026, 0.9389], ["Si", 0.374, 0.2804, 0.6036], ["O", 0.9404, 0.6789, 0.8625], ["Si", 0.1519, 0.504, 0.7838], ["O", 0.3495, 0.0403, 0.9559], ["O", 0.0601, 0.262, 0.472], ["O", 0.2922, 0.2098, 0.4691], ["Si", 0.0525, 0.9461, 0.8433], ["O", 0.1342, 0.1323, 0.9844], ["O", 0.4436, 0.2804, 0.9526], ["Si", 0.0421, 0.6256, 0.6326], ["Si", 0.4059, 0.0694, 0.5916], ["O", 0.037, 0.7511, 0.6595], ["Si", 0.9385, 0.2144, 0.6839], ["Si", 0.2353, 0.3304, 0.8585], ["Si", 0.0932, 0.8239, 0.9211], ["O", 0.7435, 0.6051, 0.8989], ["O", 0.0614, 0.6146, 0.7966], ["O", 0.3776, 0.938, 0.7158], ["Si", 0.4092, 0.1511, 0.8105], ["O", 0.9162, 0.636, 0.6046], ["O", 0.0481, 0.1804, 0.7155], ["Si", 0.4199, 0.4458, 0.5358], ["O", 0.5039, 0.128, 0.693], ["Si", 0.6577, 0.553, 0.9351], ["Si", 0.0554, 0.3971, 0.9301], ["Si", 0.5011, 0.426, 0.6724], ["Si", 0.2896, 0.7117, 0.6278], ["O", 0.5683, 0.9971, 0.9249], ["Si", 0.7993, 0.7325, 0.602], ["O", 0.1238, 0.6244, 0.4337], ["O", 0.9984, 0.8491, 0.8102], ["O", 0.2481, 0.8169, 0.7689], ["O", 0.0101, 0.9075, 0.89], ["O", 0.531, 0.177, 0.4479], ["Si", 0.7989, 0.6017, 0.7507], ["O", 0.7108, 0.6757, 0.7201], ["O", 0.786, 0.033, 0.9533], ["O", 0.1726, 0.4134, 0.8228], ["O", 0.5518, 0.4722, 0.9141], ["O", 0.1044, 0.9527, 0.6904], ["O", 0.1143, 0.069, 0.436], ["O", 0.6332, 0.9391, 0.528], ["O", 0.1019, 0.4361, 0.7422], ["O", 0.9948, 0.1995, 0.6377], ["Si", 0.7724, 0.891, 0.5213], ["O", 0.4273, 0.9906, 0.634], ["O", 0.4361, 0.8212, 0.963], ["O", 0.5172, 0.6008, 0.4551], ["O", 0.7605, 0.0995, 0.8357], ["O", 0.2013, 0.9329, 0.8426], ["O", 0.6681, 0.6721, 0.591], ["O", 0.8308, 0.6891, 0.7896], ["O", 0.1973, 0.0504, 0.7567], ["O", 0.8641, 0.0372, 0.7645], ["O", 0.7683, 0.7967, 0.4812], ["O", 0.88, 0.2687, 0.7941], ["O", 0.5756, 0.3424, 0.7057], ["Si", 0.7883, 0.3819, 0.8064], ["O", 0.984, 0.3019, 0.9605], ["O", 0.2902, 0.2102, 0.8344], ["Si", 0.9329, 0.333, 0.4785], ["O", 0.3928, 0.8951, 0.8877], ["O", 0.7463, 0.4651, 0.9636], ["Si", 0.2874, 0.8252, 0.8627], ["O", 0.313, 0.7434, 0.4587], ["O", 0.6065, 0.6529, 0.9684], ["O", 0.051, 0.5063, 0.6621], ["O", 0.6199, 0.1604, 0.9832], ["O", 0.4478, 0.2298, 0.7687], ["O", 0.8248, 0.8252, 0.5628], ["Si", 0.413, 0.6658, 0.4853], ["Si", 0.8905, 0.1323, 0.5381], ["O", 0.3955, 0.0083, 0.7955], ["O", 0.3506, 0.3907, 0.8839], ["O", 0.2833, 0.1587, 0.5989], ["O", 0.0018, 0.0802, 0.8302], ["Si", 0.4347, 0.9396, 0.9325], ["O", 0.4722, 0.3354, 0.5069], ["O", 0.4184, 0.6702, 0.6054], ["Si", 0.336, 0.7034, 0.7825], ["Si", 0.0983, 0.8807, 0.6471], ["Si", 0.4429, 0.6832, 0.7021], ["O", 0.8682, 0.2683, 0.518], ["O", 0.4947, 0.1938, 0.5903], ["O", 0.9212, 0.5797, 0.7241]]}, "structure_after_r2scan": {"lattice_angstrom": [[10.88, 0.0, 0.0], [0.0, 10.88, 0.0], [0.0, 0.0, 32.32]], "sites_fractional": [["Si", 0.0057, 0.9977, 0.4104], ["Si", 0.153, 0.2224, 0.4417], ["Si", 0.007, 0.5307, 0.4238], ["Si", 0.2248, 0.7202, 0.4161], ["Si", 0.4812, 0.0481, 0.4269], ["Si", 0.7541, 0.2617, 0.4035], ["Si", 0.4796, 0.5125, 0.4167], ["Si", 0.7873, 0.8176, 0.4311], ["Si", 0.1154, 0.3693, 0.3868], ["Si", 0.3453, 0.1368, 0.3787], ["Si", 0.1313, 0.87, 0.3743], ["Si", 0.3652, 0.6271, 0.3717], ["Si", 0.6129, 0.3901, 0.3751], ["Si", 0.8754, 0.1204, 0.3709], ["Si", 0.6234, 0.9046, 0.3893], ["Si", 0.8636, 0.6444, 0.3853], ["Si", 0.0041, 0.2577, 0.3362], ["Si", 0.2536, 0.9996, 0.3346], ["Si", 0.9957, 0.7468, 0.3367], ["Si", 0.2412, 0.4878, 0.337], ["Si", 0.4914, 0.244, 0.3372], ["Si", 0.7421, 0.9947, 0.3354], ["Si", 0.5059, 0.7615, 0.3396], ["Si", 0.7552, 0.5094, 0.3378], ["Si", 0.125, 0.125, 0.2945], ["Si", 0.375, 0.375, 0.2945], ["Si", 0.125, 0.625, 0.2945], ["Si", 0.375, 0.875, 0.2945], ["Si", 0.625, 0.125, 0.2945], ["Si", 0.875, 0.375, 0.2945], ["Si", 0.625, 0.625, 0.2945], ["Si", 0.875, 0.875, 0.2945], ["Si", 0.0, 0.0, 0.2525], ["Si", 0.25, 0.25, 0.2525], ["Si", 0.0, 0.5, 0.2525], ["Si", 0.25, 0.75, 0.2525], ["Si", 0.5, 0.0, 0.2525], ["Si", 0.75, 0.25, 0.2525], ["Si", 0.5, 0.5, 0.2525], ["Si", 0.75, 0.75, 0.2525], ["Si", 0.125, 0.375, 0.2104], ["Si", 0.375, 0.125, 0.2104], ["Si", 0.125, 0.875, 0.2104], ["Si", 0.375, 0.625, 0.2104], ["Si", 0.625, 0.375, 0.2104], ["Si", 0.875, 0.125, 0.2104], ["Si", 0.625, 0.875, 0.2104], ["Si", 0.875, 0.625, 0.2104], ["Si", 0.0, 0.25, 0.1683], ["Si", 0.25, 0.0, 0.1683], ["Si", 0.0, 0.75, 0.1683], ["Si", 0.25, 0.5, 0.1683], ["Si", 0.5, 0.25, 0.1683], ["Si", 0.75, 0.0, 0.1683], ["Si", 0.5, 0.75, 0.1683], ["Si", 0.75, 0.5, 0.1683], ["Si", 0.125, 0.125, 0.1262], ["Si", 0.375, 0.375, 0.1262], ["Si", 0.125, 0.625, 0.1262], ["Si", 0.375, 0.875, 0.1262], ["Si", 0.625, 0.125, 0.1262], ["Si", 0.875, 0.375, 0.1262], ["Si", 0.625, 0.625, 0.1262], ["Si", 0.875, 0.875, 0.1262], ["Si", 0.0034, 0.999, 0.0841], ["Si", 0.2582, 0.2444, 0.086], ["Si", 0.0071, 0.4934, 0.0837], ["Si", 0.2499, 0.7535, 0.0843], ["Si", 0.5007, 0.9987, 0.0826], ["Si", 0.7486, 0.2507, 0.0833], ["Si", 0.4888, 0.5054, 0.0841], ["Si", 0.7522, 0.7487, 0.0837], ["Si", 0.1408, 0.368, 0.0432], ["Si", 0.3628, 0.1123, 0.0416], ["Si", 0.1307, 0.8753, 0.0411], ["Si", 0.3655, 0.6324, 0.039], ["Si", 0.6016, 0.3672, 0.0445], ["Si", 0.8846, 0.1305, 0.0419], ["Si", 0.6319, 0.8768, 0.0395], ["Si", 0.8809, 0.6186, 0.0427], ["Si", 0.04, 0.2256, 0.0012], ["Si", 0.2276, 0.0023, 0.9897], ["Si", 0.9849, 0.7639, 0.0019], ["Si", 0.2461, 0.4969, 0.9951], ["Si", 0.4909, 0.2304, 0.999], ["Si", 0.7897, 0.9825, 0.0016], ["Si", 0.523, 0.7301, 0.9994], ["Si", 0.7276, 0.503, 0.0115], ["O", 0.6705, 0.2005, 0.903], ["O", 0.3215, 0.3979, 0.5712], ["O", 0.6671, 0.164, 0.7479], ["O", 0.4575, 0.7759, 0.5166], ["O", 0.5691, 0.5046, 0.6358], ["O", 0.0027, 0.9745, 0.6152], ["Si", 0.151, 0.1001, 0.709], ["Si", 0.294, 0.9628, 0.7597], ["Si", 0.8753, 0.1316, 0.8062], ["O", 0.3668, 0.4884, 0.9647], ["O", 0.3052, 0.7225, 0.6765], ["O", 0.3829, 0.3581, 0.6484], ["O", 0.2206, 0.8618, 0.6196], ["Si", 0.7625, 0.0644, 0.7278], ["O", 0.9548, 0.4876, 0.9114], ["O", 0.1406, 0.4908, 0.9586], ["O", 0.8185, 0.3134, 0.4438], ["Si", 0.4205, 0.4007, 0.9286], ["O", 0.8484, 0.4767, 0.8413], ["Si", 0.9638, 0.1105, 0.601], ["O", 0.4389, 0.7292, 0.7509], ["O", 0.2663, 0.5823, 0.7709], ["Si", 0.9484, 0.7172, 0.816], ["O", 0.8326, 0.0309, 0.5093], ["O", 0.0204, 0.7314, 0.9535], ["Si", 0.6507, 0.1954, 0.8532], ["O", 0.7656, 0.8047, 0.6485], ["O", 0.7401, 0.4794, 0.7699], ["Si", 0.4779, 0.9241, 0.516], ["O", 0.442, 0.55, 0.6998], ["O", 0.8197, 0.1239, 0.5847], ["O", 0.5138, 0.1507, 0.8434], ["O", 0.5382, 0.7792, 0.678], ["O", 0.8792, 0.8662, 0.9956], ["O", 0.1833, 0.7523, 0.8935], ["O", 0.6645, 0.3297, 0.8315], ["Si", 0.6814, 0.8038, 0.6902], ["O", 0.8951, 0.3659, 0.6953], ["Si", 0.5386, 0.6002, 0.5983], ["O", 0.1616, 0.9237, 0.951], ["O", 0.9502, 0.4876, 0.4698], ["O", 0.8244, 0.1293, 0.6876], ["Si", 0.8691, 0.5627, 0.8809], ["O", 0.3371, 0.5619, 0.5098], ["Si", 0.9861, 0.4789, 0.7073], ["O", 0.5256, 0.5194, 0.5567], ["Si", 0.4141, 0.2827, 0.4641], ["O", 0.7046, 0.9334, 0.7142], ["O", 0.3397, 0.7362, 0.8302], ["O", 0.1297, 0.3243, 0.894], ["Si", 0.5431, 0.226, 0.7296], ["O", 0.3959, 0.9944, 0.5512], ["O", 0.4474, 0.9716, 0.4695], ["O", 0.3949, 0.398, 0.433], ["O", 0.9095, 0.906, 0.4341], ["O", 0.1681, 0.6364, 0.6104], ["Si", 0.3903, 0.0549, 0.6804], ["O", 0.2721, 0.1466, 0.6844], ["O", 0.018, 0.1378, 0.5545], ["Si", 0.6568, 0.0974, 0.9389], ["Si", 0.3599, 0.2924, 0.6038], ["O", 0.9281, 0.6882, 0.8647], ["Si", 0.141, 0.5141, 0.7842], ["O", 0.3668, 0.9926, 0.9665], ["O", 0.0492, 0.2729, 0.4747], ["O", 0.2797, 0.2209, 0.4693], ["Si", 0.045, 0.954, 0.8458], ["O", 0.1435, 0.1294, 0.9847], ["O", 0.4326, 0.2715, 0.9532], ["Si", 0.0336, 0.6419, 0.6334], ["Si", 0.3918, 0.0813, 0.5915], ["O", 0.0326, 0.7697, 0.6594], ["Si", 0.9334, 0.2286, 0.6821], ["Si", 0.2343, 0.3395, 0.8582], ["Si", 0.0873, 0.8299, 0.923], ["O", 0.7412, 0.6023, 0.9036], ["O", 0.0492, 0.6214, 0.7991], ["O", 0.3672, 0.9514, 0.7156], ["Si", 0.4048, 0.1583, 0.8098], ["O", 0.9078, 0.6521, 0.6055], ["O", 0.0464, 0.2008, 0.7129], ["Si", 0.4085, 0.455, 0.5354], ["O", 0.5089, 0.1318, 0.693], ["Si", 0.6649, 0.5306, 0.9379], ["Si", 0.0566, 0.3987, 0.9305], ["Si", 0.4895, 0.4381, 0.672], ["Si", 0.2814, 0.7238, 0.6267], ["O", 0.5676, 0.9908, 0.9224], ["Si", 0.7887, 0.7458, 0.6023], ["O", 0.1172, 0.6285, 0.4335], ["O", 0.9905, 0.8573, 0.8124], ["O", 0.2337, 0.8299, 0.7677], ["O", 0.0025, 0.9145, 0.8922], ["O", 0.5205, 0.1857, 0.4482], ["Si", 0.7873, 0.613, 0.7524], ["O", 0.6991, 0.6888, 0.7219], ["O", 0.7825, 0.0327, 0.9534], ["O", 0.1744, 0.4257, 0.8227], ["O", 0.5511, 0.464, 0.9173], ["O", 0.1076, 0.9762, 0.6862], ["O", 0.102, 0.0807, 0.4371], ["O", 0.6185, 0.9484, 0.5291], ["O", 0.0856, 0.4457, 0.7435], ["O", 0.9876, 0.2143, 0.6357], ["Si", 0.7581, 0.9036, 0.5212], ["O", 0.4152, 0.0041, 0.6341], ["O", 0.4804, 0.7815, 0.9544], ["O", 0.508, 0.6083, 0.4557], ["O", 0.7553, 0.1051, 0.8348], ["O", 0.1943, 0.9411, 0.8444], ["O", 0.6595, 0.6811, 0.5912], ["O", 0.8209, 0.7002, 0.7911], ["O", 0.1863, 0.0639, 0.7558], ["O", 0.8646, 0.0508, 0.7641], ["O", 0.7568, 0.8092, 0.4814], ["O", 0.8754, 0.2793, 0.7958], ["O", 0.5638, 0.3537, 0.7051], ["Si", 0.7811, 0.3906, 0.8081], ["O", 0.9905, 0.2981, 0.9599], ["O", 0.2874, 0.2203, 0.8333], ["Si", 0.9214, 0.3433, 0.4789], ["O", 0.3852, 0.8883, 0.8897], ["O", 0.7548, 0.4433, 0.9652], ["Si", 0.2764, 0.8285, 0.8636], ["O", 0.3035, 0.7512, 0.4579], ["O", 0.6272, 0.6141, 0.9821], ["O", 0.0412, 0.5243, 0.6637], ["O", 0.6094, 0.1513, 0.9829], ["O", 0.4453, 0.2355, 0.768], ["O", 0.8115, 0.8395, 0.5633], ["Si", 0.4024, 0.6748, 0.485], ["Si", 0.8747, 0.1473, 0.5377], ["O", 0.3846, 0.0165, 0.7951], ["O", 0.3498, 0.3948, 0.8849], ["O", 0.2688, 0.1703, 0.5995], ["O", 0.9964, 0.0886, 0.8317], ["Si", 0.4459, 0.9147, 0.9337], ["O", 0.4583, 0.3429, 0.5071], ["O", 0.4105, 0.6798, 0.6052], ["Si", 0.3207, 0.7156, 0.7811], ["Si", 0.094, 0.8974, 0.6446], ["Si", 0.433, 0.6979, 0.7015], ["O", 0.8534, 0.285, 0.5192], ["O", 0.4801, 0.2059, 0.5905], ["O", 0.9074, 0.5913, 0.7247]]}, "definitions": "The barrier for holes is the channel's valence edge less the insulator's, and that for electrons is the insulator's conduction edge less the channel's. By our own rule, the glass's valence edge passes over one filled level for every 20 anions, which in oxides usually puts it 0.2 to 0.7 eV under the highest, and with nitrogen can put it further. Its conduction edge passes over up to as many empty levels that are spread over fewer than ten atoms.", "notes_on_the_results": {"why_null": "The main method's barriers for holes are left null, as their mean misses the measurements on this pair by over 1 eV. So are any other method's that miss by as much, and any estimate that is made from them."}, "run_times": ["r²SCAN and HSE06 on the channel's crystal in our DFT code (8 atoms): 26 s on 16 vCPUs (Intel Xeon).", "melt, quench and vibrations of the glass with PET-MAD, 6 runs (117 atoms): 2,438 to 2,602 s each on 4 vCPUs (AMD EPYC).", "r²SCAN relaxation of the glass in our DFT code, 6 runs (117 atoms): 114 to 294 s each on 16 vCPUs (AMD EPYC, Intel Xeon).", "levels of the glass in our DFT code, once with HSE06 and twice with dielectric-dependent PBE0, 6 runs (117 atoms): 205 to 374 s each on 16 vCPUs (AMD EPYC, Intel Xeon).", "melt and quench of the insulator on the channel with PET-MAD, 10 runs (233 atoms): 681 to 1,278 s each on 16 vCPUs (AMD EPYC, Intel Xeon).", "r²SCAN relaxation of the stack in our DFT code, 10 runs (233 atoms): 61 to 306 s each on 16 vCPUs (AMD EPYC, Intel Xeon)."]}